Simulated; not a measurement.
{"formula": "Ag2Ga6Al", "space_group": "P-6m2", "property": "optical response and colour of a metal", "method": {"name": "r²SCAN", "program": "dft", "known_error": "In our tests on 21 metals, its reflectance near 633 nm missed the measured one by 4 percentage points in the median, but by 19 to 28 in copper, TiN and AuAl₂, and in an earlier test by 38 in VN."}, "notes": ["The spectrum is that of independent particles, without local fields or spin–orbit coupling. The free electrons' damping isn't calculated, but taken as 0.1 eV. The transitions between bands are smeared by 0.1 eV, and their lifetimes, which would smooth peaks and dips, are left out.", "A reflectance is a flat surface's at normal incidence, and the colour is that of its mirror reflection in daylight. They and ε are means over polarisations. The film is free-standing and has that mean ε, and the sunlight is AM1.5G. The sphere is far smaller than the wavelength, and a value for a range is a mean over photon energy.", "r²SCAN puts the filled d bands of Ag too high, so any transitions from them begin too low, in a true metal by some tenths of an eV.", "The lowest plasmon is taken as the first energy at which ε₁ rises through zero with an ε₂ under 2, or under 5 if that zero is sharp. The strongest peak of energy loss can lie far higher. Over 8 eV ε₁ often grazes zero, so the plasmon can be many eV wide, and another zero could have counted. Its energy hasn't been tested against measurement."], "values": {"unscreened_plasma_energy_of_free_electrons_eV": 9.38, "least_unscreened_plasma_energy_over_polarisations_eV": 9.1, "polarisation_of_plasmon_and_onset": "none, as they are those of the mean ε", "lowest_plasmon_eV": 13.21, "interband_onset_eV": null, "reflectance_percent": {"450 nm": 93, "550 nm": 91, "633 nm": 90, "650 nm": 91}, "permittivity_at_633_nm": {"ε1": -48, "ε2": 18}, "interband_ε2": {"0.5 eV": 154, "0.75 eV": 160, "1 eV": 90, "1.25 eV": 54, "1.5 eV": 32, "2 eV": 17, "3 eV": 4.0, "5 eV": 1.7}, "plasmonic_quality_−ε1/ε2_at_633_nm": 2.6, "colour_CIELAB": {"L*": 97, "a*": -1, "b*": -1, "C*": 1}, "sunlight_absorbed_by_an_opaque_piece_percent": 8, "daylight_through_a_10_nm_film_percent": 10, "width_of_hyperbolic_range_eV": 0.0, "absorption_of_a_small_sphere_in_water_um2_per_um3": {"400 to 700 nm": 2.5, "700 to 1350 nm": 0.67}, "mean_interband_ε2_from_800_to_2500_nm": 96}, "structure": {"cell": {"a": 2.891, "c": 21.63}, "sites": [["Ag", "2g", 0, 0, 0.3317], ["Ga", "2g", 0, 0, 0.1094], ["Ga", "2h", "1/3", "2/3", 0.2216], ["Ga", "2h", "1/3", "2/3", 0.4394], ["Al", "1c", "1/3", "2/3", 0]], "relaxed_in": "r²SCAN", "starting_structure": "a calculated one from the Alexandria database"}, "ground_state": {"method": "r²SCAN", "program": "dft", "energy_above_hull_meV_per_atom": 130, "magnetic_order": "none"}, "notes_on_the_results": {"notes": ["The free electrons' plasma energy is 9.38 eV (9.5 across c and 9.1 along c). With the transitions between bands, the lowest plasmon lies at 13.21 eV, where the mean ε₁ rises through zero and ε₂, with the free electrons' part, is 0.43.", "Up to 8 eV, the mean ε₂ of the transitions between bands has a local peak of 2.4 at 4.6 eV. It is already over 1 at 0.3 eV, the lowest energy that is looked at, so no onset is given. A clear window, in which it stays under 1 just above the plasmon, is looked for only where the plasmon lies under 5 eV.", "At 633 nm, depending on the polarisation, it reflects 92% across c and 87% along c, a contrast of 5 points.", "The absorption of a small sphere of it in water has no strong, clear peak between 0.5 and 5 eV, but rises to 79 μm² per μm³ by 5 eV. The sphere's plasmon needs ε₁ near −3.5 and a small ε₂."]}, "run_times": {"this_property": ["r²SCAN single point with independent-particle optics (9 atoms, 450 k-points, 110 bands, k·p interpolation between the k-points): 3.2 min on 4 vCPUs (Intel Xeon)."]}}